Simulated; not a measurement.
{"formula": "Tl3Pr2AcS6", "space_group": "C2/m", "property": "refractive index and optical absorption", "method": {"name": "r²SCAN+rVV10 by independent particles, moved to HSE06's gap, without excitons, local fields, phonons or spin–orbit coupling", "program": "our DFT code", "known_error": "We have no test with 4f electrons held in the core, and in our tests on 54 other crystals with direct gaps over 1.2 eV, it missed the refractive index measured below the gap by 3% on average."}, "notes": ["If p, d or f levels of Tl form a band edge, spin–orbit coupling mixes them, which can brighten a weak or forbidden transition, though not one that parity forbids, and can shrink the spread between polarisations. The 4f electrons of Pr are held in the core, so every transition from or to them is missing, and the real crystal can absorb light below these onsets.", "The onsets share the error of HSE06's gap. In our tests on six semiconductors with 4f electrons in the core, HSE06's gap was narrower than the measured one, mostly an edge of absorption, by 0.35 eV on average and by up to 0.6.", "Coordinates of k are in the reciprocal axes of the conventional cell.", "The remaining notes are on the crystal's structure and ground state.", "Pr is calculated as trivalent, with its 4f electrons held in the core, so their moment and levels are left out. Its PAW file is pslibrary's, regenerated with an added f projector that was set by agreement with VASP.", "The gap in r²SCAN+rVV10 is typically 20 to 30% too narrow, by our tests.", "The ground state's values with spin–orbit coupling are our DFT code's without it, plus the changes that VASP finds in r²SCAN, since our DFT code can't add it with our PAW files that hold 4f electrons in the core."], "caution": "Some of these results are doubtful; see the notes after them.", "values": {"refractive_index_at_long_wavelengths": 2.53, "electronic_permittivity": 6.41, "refractive_index_at_589_nm": 2.71, "refractive_index_at_589_nm_by_polarisation": {"along a": 2.7, "along b": 2.7, "perpendicular to the ab plane": 2.72}, "birefringence_at_long_wavelengths": 0.01, "birefringence_at_589_nm": 0.015, "abbe_number": null, "onset_of_direct_absorption_at_1_per_μm_eV": 3.13, "onset_above_band_gap_eV": 0.75, "onset_of_direct_absorption_at_10_per_μm_eV": 3.89, "direct_absorption_at_589_nm_per_μm": 0, "efficiency_of_an_ideal_solar_cell_0.5_μm_thick_by_direct_absorption_percent": 2.6}, "structure": {"cell": {"a": 7.38, "b": 12.773, "c": 7.784, "beta": 108.39}, "sites": [["Tl", "2a", 0, 0, 0], ["Tl", "4g", 0, 0.3337, 0], ["Pr", "4h", 0, 0.1666, 0.5], ["Ac", "2d", 0, 0.5, 0.5], ["S", "4i", 0.2263, 0, 0.7091], ["S", "8j", 0.2423, 0.3282, 0.7119]], "relaxed_in": "r²SCAN+rVV10", "starting_structure": "a calculated one from the Alexandria database"}, "ground_state": {"method": "r²SCAN+rVV10", "program": "our DFT code", "energy_above_hull_meV_per_atom": 17, "magnetic_order_without_4f_moments": "none"}, "notes_on_the_results": {"notes": ["Every transition is moved up by 0.43 eV, which makes the least direct gap 2.86 eV, as in HSE06. The band gap in HSE06 is 2.38 eV, and without phonons nothing is absorbed between the two.", "The transition across r²SCAN+rVV10's least direct gap, at the zone-boundary point k = (0, 0, 0.5), is forbidden or nearly so: its Kane energy 2|p|²/m is under 0.01 eV. The first transition at that point whose mean Kane energy is 1 eV or more lies 1.25 eV higher.", "Some polarisation reaches 1 per μm at 3.05 eV, and at 3.36 eV all of them do, a spread of 0.31 eV. The first polarisation lies perpendicular to the ab plane and the last along a, 89° apart.", "Up to 10 eV, the mean ε₂, smoothed by 0.1 eV, has peaks of 14 at 5.4 eV and 3.5 at 8.3 eV.", "The mean index rises by 0.1516 from 656 to 486 nm, for an Abbe number of 11.3, which doesn't count, since with phonons the crystal would absorb some of that light across its indirect gap.", "Sunlight (AM1.5G) offers 7.7 mA/cm² above the band gap of 2.38 eV, of which a film 500 nm thick on a mirror, with no reflection at its front, absorbs 1.4 by direct transitions. With only the radiative loss of a perfect absorber with that gap, a film's efficiency would be 2.6%. With so indirect a gap a real film also absorbs with a phonon's help, as silicon does, and could be far more efficient.", "Spin–orbit coupling, which is left out, narrows the least direct gap by an estimated 0.13 eV, and may move the onsets by as much."]}, "run_times": {"this_property": ["Our DFT code, HSE06 single point with band energies (12 atoms, 3×3×3 k-mesh, bands at 7 k-points): 7.4 min on 16 vCPUs (Intel Xeon).", "Our DFT code, r²SCAN+rVV10 single point with independent-particle optics, 2 runs (12 atoms, 60 k-points): 23 s (1 k-point for the optics, 45 empty bands) and 6.1 min (84 empty bands, k·p interpolation between the k-points) on 4 vCPUs (AMD EPYC).", "Together these used 2.4 vCPU-hours."]}}